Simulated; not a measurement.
{"formula": "Rh2SnAs", "space_group": "P2_1/c", "property": "Mössbauer parameters", "of": {"nucleus": "119Sn"}, "method": {"name": "r²SCAN", "program": "dft", "known_error": "In our tests its isomer shifts missed 27 measured ones by 0.12 mm/s on average, and its splittings were typically a quarter off, and too large for tin(II)."}, "notes": ["The parameters are for atoms at rest. Velocities are for the γ ray of 23.87 keV. The splitting has the sign of eQVzz, for the excited level's tabulated quadrupole moment Q of −132 mb (Stone, IAEA, INDC(NDS)-0833, 2021).", "The isomer shift is against CaSnO₃ or SnO₂, from the density at the nucleus by a straight line that is fitted to the measured shifts of 27 sites. How well it ranks similar crystals hasn't been tested.", "Spin–orbit coupling is left out, which can move the gradients at and beside Sn. In our tests it moved some heavy elements' by next to nothing, and Bi's in Bi₂Se₃ by over half."], "structure": {"cell": {"a": 7.416, "b": 6.405, "c": 5.682, "beta": 90.16}, "sites": [["Rh", "4e", 0.1007, 0.2027, 0.4966], ["Rh", "4e", 0.3384, 0.7086, 0.0044], ["Sn", "4e", 0.3823, 0.1004, 0.2066], ["As", "4e", 0.1232, 0.5648, 0.3057]], "relaxed_in": "r²SCAN", "starting_structure": "a calculated one from the Alexandria database"}, "values": {"sites": {"Sn": {"isomer_shift_mm_per_s": 1.73, "quadrupole_splitting_mm_per_s": -1.07, "Vzz_1e21_V_per_m2": 11.9, "asymmetry": 0.74, "Vzz_axis": "at 86° to its shortest bond (to Rh)"}}}, "ground_state": {"method": "r²SCAN", "program": "dft", "energy_above_hull_meV_per_atom": 0, "magnetic_order": "none"}, "notes_on_the_results": {"notes": ["By Löwdin's projections, Sn's valence shell holds 1.39 s and 2.56 p electrons, of which the p orbital along the axis of Vzz holds 0.78 electrons, and the two across it 0.89 each on average. These counts move charge from anions to cations, so they compare only between sites with like neighbours, and to about 0.03 electron. In our tests an imbalance of under 0.2 electron followed the gradient poorly. In a few test crystals an s electron was worth about +3.6 mm/s of shift, and a p electron −0.4."]}, "run_times": {"this_property": ["r²SCAN single point with electric field gradients, 2 runs (16 atoms): 13 s (336 k-points) and 75 s (672 k-points) on 16 vCPUs.", "r²SCAN single point (16 atoms, 336 k-points): 21 s on 16 vCPUs (AMD EPYC).", "Together these used 29 vCPU-minutes."]}}